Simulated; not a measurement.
{"formula": "MgNiPd14", "space_group": "Amm2", "property": "relaxed structure and formation energy", "method": {"name": "r²SCAN", "program": "dft", "known_error": "On magnetic metals in our tests, it missed measured formation enthalpies by 0.08 eV per atom and volumes by 2% on average. Its competing phases and elements may have used any of our builds. Put on one zero, their energies agreed within 0.13 meV per atom in nine of ten, but about one magnetic run in fifty ended in another state."}, "notes": ["A learned potential took the relaxation's first steps, and DFT finished it. No distortion of lower symmetry was looked for, except any that an order of spins or orbitals brings, so the crystal may be unstable against one.", "The hull is built from a list of measured and predicted phases of these elements, in the same method. Most of those were relaxed by a learned potential and then loosely by DFT, which in a few left the potential's cell as it was.", "In our tests the cohesive energies of 22 transition metals missed by 0.4 eV per atom on average, and a compound carries its elements' errors in proportion.", "The states at the Fermi level are averaged over about 0.1 eV.", "A label such as Pd1 counts that element's sites, in the structure's order.", "The formation energy is relative to hcp Mg, ferromagnetic fcc Ni and fcc Pd (ferromagnetic in r²SCAN, unlike the real metal; the moments lower that metal by about 10 meV per Pd atom).", "Our list of phases has no other structure of this formula, so none was compared.", "r²SCAN can give a metal moments that are too large, or that the real one lacks, and can choose the wrong order."], "values": {"formation_energy_eV_per_atom": -0.102, "energy_above_hull_meV_per_atom": 35, "cohesive_energy_eV_per_atom": 4.09, "band_gap_eV": 0.0, "states_at_fermi_level_per_eV_per_atom": 1.04, "unenhanced_sommerfeld_coefficient_mJ_per_K2_per_mol_of_atoms": 2.45, "density_g_per_cm3": 11.02, "volume_Å3_per_atom": 14.81, "magnetic_order": "ferromagnetic", "kind_of_order_is_decided_in_this_method": true, "net_moment_μB_per_formula_unit": 5.27, "dimensions_of_bonding": 3, "is_polar": true, "nearest_neighbours_Å": {"Ni–Pd": 2.66, "Mg–Pd": 2.69, "Pd–Pd": 2.72}, "neighbours": {"Mg": "10 Pd (4 at 2.69, 2 at 2.72 and 4 at 2.77 Å) and 2 Ni at 2.77 Å [anticuboctahedron]", "Ni": "10 Pd (4 at 2.66, 2 at 2.70 and 4 at 2.80 Å) and 2 Mg at 2.77 Å [anticuboctahedron]", "Pd1, Pd2 and Pd6": "12 Pd at 2.74 to 2.83 Å [anticuboctahedron]", "Pd3": "11 Pd at 2.72 to 2.79 Å and 1 Ni at 2.80 Å [cuboctahedron]", "Pd4": "11 Pd (4 at 2.74, 4 at 2.76 and 3 at 2.77 Å) and 1 Mg at 2.77 Å [cuboctahedron]", "Pd5": "2 Ni at 2.70 and 2.80 Å, 8 Pd at 2.72 to 2.78 Å and 2 Mg at 2.72 and 2.77 Å [anticuboctahedron]", "Pd7": "1 Ni at 2.66 Å, 1 Mg at 2.69 Å and 10 Pd at 2.72 to 2.83 Å [cuboctahedron]"}, "lowest_mixture_of_other_formulas": [{"formula": "MgPd7", "space_group": "Fm-3m", "share_of_atoms": 0.5, "formation_energy_eV_per_atom": -0.263, "structure_is_by_analogy": true}, {"formula": "NiPd3", "space_group": "P4/mmm", "share_of_atoms": 0.25, "formation_energy_eV_per_atom": -0.023, "structure_is_by_analogy": true}, {"formula": "Pd", "share_of_atoms": 0.25}], "energy_above_that_mixture_meV_per_atom": 35}, "structure": {"cell": {"a": 9.011, "b": 5.539, "c": 9.495}, "sites": [["Mg", "2a", 0, 0, 0], ["Ni", "2a", 0, 0, 0.5096], ["Pd", "2b", 0.5, 0, 0.1611], ["Pd", "2b", 0.5, 0, 0.6605], ["Pd", "4c", 0.2465, 0, 0.3301], ["Pd", "4c", 0.2497, 0, 0.8297], ["Pd", "4d", 0, 0.2505, 0.7532], ["Pd", "4e", 0.5, 0.2496, 0.4114], ["Pd", "8f", 0.2418, 0.2479, 0.5776]], "relaxed_in": "r²SCAN", "before_relaxation": {"source": "a calculated one from the Alexandria database", "space_group": "Amm2", "cell": {"a": 9.133, "b": 5.591, "c": 9.575}, "sites": [["Mg", "2a", 0, 0, 0], ["Ni", "2a", 0, 0, 0.4999], ["Pd", "2b", 0.5, 0, 0.1619], ["Pd", "2b", 0.5, 0, 0.6615], ["Pd", "4c", 0.2452, 0, 0.3321], ["Pd", "4c", 0.2496, 0, 0.8311], ["Pd", "4d", 0, 0.2496, 0.7516], ["Pd", "4e", 0.5, 0.2494, 0.4121], ["Pd", "8f", 0.2433, 0.2481, 0.5796]]}}, "run_times": {"relaxation_and_ground_state": ["The learned potential PET-OMat, first guess at the structure, which DFT may not use (16 atoms): 11 s on 4 vCPUs (AMD EPYC).", "r²SCAN single point, 2 runs (16 atoms): 53 s (180 k-points, light settings) and 79 s (48 k-points, spin-polarised) on 4 vCPUs (Intel Xeon).", "r²SCAN single point, 12 runs (spin-polarised): from 65 s (16 atoms, 240 k-points, light settings) to 6.8 min (32 atoms, 384 k-points) on 16 vCPUs (Intel Xeon), summing to 38 min.", "r²SCAN relaxation (16 atoms, 180 k-points, spin-polarised, 5 steps): 1.7 min on 16 vCPUs (Intel Xeon).", "r²SCAN single point with band energies (16 atoms, 1,008 k-points, bands at 188 k-points, spin-polarised): 5.2 min on 16 vCPUs (Intel Xeon).", "Together these used 12 vCPU-hours."]}}